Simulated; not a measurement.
{"formula": "TlAgFeCl5", "space_group": "C2/c", "property": "magnetic ordering temperature, exchange couplings and magnons", "method": {"name": "r²SCAN+U+rVV10 (U = 2.5 eV on Fe) fit to collinear orders' energies, with a classical Monte Carlo", "program": "The DFT code and UppASD 6.0.2", "known_error": "On oxides and fluorides with a U it was mostly too low, and came within a quarter of the measured ordering temperature for 7 of 9 in our first test but only 1 of 11 in a second, where it gave 0.1 to 2 times the measured one, and it was far too high for a ferromagnetic iodide."}, "notes": ["These values belong to the calculated collinear order, which may well not be the real one, and another order would have others.", "The couplings are from the energies of collinear orders, with the relaxed crystal held. 16 runs were made, in cells of up to 32 atoms. The k-meshes have 12 to 27 points.", "The Curie–Weiss temperature is much rougher than an ordering temperature, and can have the wrong sign where couplings compete.", "With the same couplings, quantum spins S would have mean-field and Curie–Weiss temperatures (S + 1)/S times as large as these classical ones.", "With a U the couplings and magnons may still be too strong. Classical spins order too low, which can hide that in the temperature.", "The values leave out spin–orbit coupling.", "The remaining notes are on the crystal's structure and ground state.", "In our tests on five chlorides and bromides, the gap in r²SCAN with a U was up to 1.5 eV too narrow.", "r²SCAN+U+rVV10 can choose the wrong magnetic order, or give one to a crystal that really has none."], "caution": "Some of these results are doubtful; see the notes after them.", "values": {"neel_temperature_K": null}, "structure": {"cell": {"a": 8.967, "b": 12.183, "c": 8.688, "beta": 111.7}, "sites": [["Tl", "4e", 0, 0.3358, 0.25], ["Ag", "4a", 0, 0, 0], ["Fe", "4e", 0, 0.673, 0.25], ["Cl", "4e", 0, 0.0892, 0.25], ["Cl", "8f", 0.1268, 0.2209, 0.6308], ["Cl", "8f", 0.1678, 0.4293, 0.9499]], "relaxed_in": "r²SCAN+U+rVV10 (U = 2.5 eV on Fe)", "starting_structure": "a calculated one from the Alexandria database"}, "ground_state": {"method": "r²SCAN+U+rVV10", "program": "dft", "energy_above_hull_meV_per_atom": 33, "magnetic_order": "antiferromagnetic"}, "notes_on_the_results": {"notes": ["The fit is too poor for any of the figures below to be given as a value. Such a misfit comes from couplings of more than two spins, from orbitals that are filled differently in different orders, or from longer couplings than could be fitted.", "They are fitted to E = −Σ J e·e over pairs of unit vectors, so a positive J favours parallel spins. There are 7 couplings, out to 9.1 Å, which take in those of longer bonds. Of the couplings, 4 are too small to tell from none, and taken as none. The fit misses the energies by 0.26 meV per spin, where those energies span 2.0 meV per spin. The spins are Fe 5.0 μB, by the orders' net moments.", "The chief couplings in meV, each with the first atom's number of such neighbours and how their spins lie: Fe–Fe −0.22 (2 at 7.54 Å, opposed), −0.30 (2 at 8.69 Å, opposed), −0.49 (2 at 9.07 Å, half opposed).", "All of one atom's couplings add up to: Fe +1.05 meV. In such a sum each counts as positive where it favours this order. In the model, parallel spins lie 1.5 meV per spin above this order, with the structure held.", "Cooled in UppASD, the model ends in a spiral or canted state, 0.10 meV per spin below this order. That gain is 15.7% of the cooled state's energy. In that state the Fe–Fe pairs at 9.07 Å that are parallel in this order have a mean cosine of −0.35, and the Fe–Fe pairs at 9.07 Å that are opposed in this order have a mean cosine of −0.36. The gain is under twice what the fit misses its own energies by, so it doesn't show which state is really lower.", "In a classical Monte Carlo (UppASD) the cooled state orders at 2.3 K, against 4.8 K in mean field. That state isn't the collinear order that was calculated. The order's stiffness depends on distant couplings, which stand in for all longer ones, so the Monte Carlo's figure is rough. The Curie–Weiss temperature is −7.9 K for these classical spins."]}, "run_times": {"this_property": ["r²SCAN+U+rVV10 single point, 16 runs (spin-polarised): from 9 s (16 atoms, 3×3×3 k-mesh) to 38 s (32 atoms, 18 k-points) on 16 vCPUs, summing to 5.0 min.", "UppASD, classical Heisenberg Monte Carlo temperature scan with the model's ground state (4 spins and 12 couplings per cell, supercells of some thousands of spins): 57 s on 16 vCPUs (AMD EPYC).", "Together these used 96 vCPU-minutes."]}}